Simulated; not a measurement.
{"formula": "La3GaO6", "space_group": "Cmc2_1", "property": "relaxed structure and formation energy", "method": {"name": "r²SCAN", "program": "dft", "known_error": "On oxides and halides in our tests, it missed measured formation enthalpies by 0.07 eV per atom and volumes by 1% on average. Its competing phases and elements may have used one too. Put on one zero, their energies agreed within 0.13 meV per atom in nine of ten, but about one magnetic run in fifty ended in another state."}, "notes": ["A learned potential took the relaxation's first steps, and DFT finished it. No distortion of lower symmetry was looked for, except any that an order of spins or orbitals brings, so the crystal may be unstable against one.", "The hull is built from a list of measured and predicted phases of these elements, in the same method. Most of those were relaxed by a learned potential and then loosely by DFT, which in a few left the potential's cell as it was.", "A label such as La1 counts that element's sites, in the structure's order.", "The formation energy is relative to double hcp La, α-Ga and O₂ molecules.", "Our list of phases has no other structure of this formula, so none was compared.", "The relaxed crystal is itself among the listed phases, one from the Materials Project.", "The gap in r²SCAN is typically 20 to 30% too narrow, by our tests."], "values": {"formation_energy_eV_per_atom": -3.342, "energy_above_hull_meV_per_atom": 0, "cohesive_energy_eV_per_atom": 6.51, "band_gap_eV": 4.45, "gap_is_direct": false, "least_direct_gap_eV": 4.55, "density_g_per_cm3": 6.12, "volume_Å3_per_atom": 15.81, "magnetic_order": "none", "dimensions_of_bonding": 3, "is_polar": true, "nearest_neighbours_Å": {"Ga–O": 1.85, "La–O": 2.34}, "neighbours": {"La1": "7 O at 2.41 to 2.61 Å", "La2": "7 O at 2.34 to 2.75 Å", "Ga": "4 O (1 at 1.85, 1 at 1.87 and 2 at 1.88 Å) [GaO₄ tetrahedron, angles 99 to 120°]", "O1 and O3": "1 Ga at 1.85 to 1.88 Å and 3 La at 2.42 to 2.61 Å", "O2": "1 Ga at 1.87 Å and 4 La (2 at 2.72 and 2 at 2.75 Å)", "O4": "4 La at 2.34 to 2.42 Å"}, "shortest_distances_of_other_pairs_Å": {"La–Ga": 3.35, "La–La": 3.64}, "lowest_mixture_of_other_formulas": [{"formula": "La4Ga2O9", "space_group": "P2_1/c", "share_of_atoms": 0.75, "formation_energy_eV_per_atom": -3.22, "structure_is_from": "the Materials Project"}, {"formula": "La2O3", "space_group": "P-3m1", "share_of_atoms": 0.25, "formation_energy_eV_per_atom": -3.683, "structure_is_from": "the Materials Project"}], "energy_above_that_mixture_meV_per_atom": -6}, "structure": {"cell": {"a": 9.404, "b": 11.829, "c": 5.684}, "sites": [["La", "4a", 0, 0.1053, 0], ["La", "8b", 0.1937, 0.3929, 0.0375], ["Ga", "4a", 0, 0.3085, 0.5752], ["O", "4a", 0, 0.286, 0.2537], ["O", "4a", 0, 0.4547, 0.6992], ["O", "8b", 0.1516, 0.2402, 0.7365], ["O", "8b", 0.159, 0.0114, 0.2719]], "relaxed_in": "r²SCAN", "before_relaxation": {"source": "a calculated one from the Materials Project", "space_group": "Cmc2_1", "cell": {"a": 9.391, "b": 11.813, "c": 5.681}, "sites": [["La", "4a", 0, 0.1052, 0], ["La", "8b", 0.1937, 0.393, 0.0381], ["Ga", "4a", 0, 0.3085, 0.5758], ["O", "4a", 0, 0.2856, 0.2534], ["O", "4a", 0, 0.4551, 0.7016], ["O", "8b", 0.152, 0.2399, 0.7381], ["O", "8b", 0.1591, 0.0116, 0.2716]]}}, "notes_on_the_results": {"notes": ["Through its 7 O, La1 shares edges with 8 La and 1 Ga, and corners with 2 La and 1 Ga. Through its 7 O, La2 shares a face with 1 La, edges with 5 La and 1 Ga, and corners with 5 La and 3 Ga. Through its 4 O, Ga shares edges with 3 La, and corners with 7 La.", "No moments survive from a start with parallel spins.", "The band gap is indirect, from the zone-boundary point k = (0.5, 0.5, 0) to Γ. The least direct gap lies at Γ. Here k is in the reciprocal axes of the conventional cell."]}, "run_times": {"relaxation_and_ground_state": ["The learned potential PET-MAD, first guess at the structure, which DFT may not use (20 atoms): 10 s on 4 vCPUs (AMD EPYC).", "r²SCAN single point, 2 runs (20 atoms): 25 s (120 k-points) and 30 s (32 k-points, spin-polarised) on 4 vCPUs (AMD EPYC).", "r²SCAN relaxation (20 atoms, 32 k-points, 5 steps): 12 s on 16 vCPUs (AMD EPYC).", "r²SCAN single point with band energies (20 atoms, 32 k-points, bands at 56 k-points): 28 s on 16 vCPUs (AMD EPYC).", "r²SCAN single point with band energies, 2 runs (20 atoms, 32 k-points): 15 s (bands at 10 k-points) and 26 s (bands at 19 k-points) on 4 vCPUs (AMD EPYC).", "Together these used 18 vCPU-minutes."]}}